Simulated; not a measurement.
{"formula": "YScP2", "space_group": "R-3m", "property": "electric field gradients and quadrupole couplings", "method": {"name": "r²SCAN", "program": "dft", "known_error": "In our tests on 74 crystals, 83 quadrupole couplings of various elements lay typically 10% from the measured ones, and within 25% four times in five, though small ones can be far off."}, "notes": ["The gradients are for atoms at rest. Vzz is the tensor's principal value of largest size. A coupling is the size of eQVzz/h, for the isotope's tabulated quadrupole moment Q (Stone, IAEA, INDC(NDS)-0833, 2021)."], "caution": "Some of these results are doubtful; see the notes after them.", "values": {"sites": {"Y": {"Vzz_1e21_V_per_m2": 0.19, "asymmetry": 0.0}, "Sc": {"Vzz_1e21_V_per_m2": -0.03}, "P": {"Vzz_1e21_V_per_m2": 0.06, "asymmetry": 0.0}}}, "structure": {"cell": {"a": 3.895, "c": 19.03}, "sites": [["Y", "3a", 0, 0, 0], ["Sc", "3b", 0, 0, 0.5], ["P", "6c", 0, 0, 0.2449]], "relaxed_in": "r²SCAN", "starting_structure": "a calculated one from the Alexandria database"}, "ground_state": {"method": "r²SCAN", "program": "dft", "energy_above_hull_meV_per_atom": 20, "magnetic_order": "none"}, "notes_on_the_results": {"notes": ["At Y and P, a coarser mesh of k-points may change the gradient by up to a quarter, or by 0.04 × 10²¹ V/m² where it is small.", "At Sc the asymmetry comes out as 0.00, with Vzz along c, and 45Sc's coupling and highest NQR line as 0.144 and 0.031 MHz. Only Vzz is given as a value, and it shows only that the gradient is near zero, since in a metal so small a one may be mostly the k-mesh's noise."]}, "run_times": {"this_property": ["r²SCAN single point with electric field gradients, 2 runs (4 atoms): 6 s (5,324 k-points) and 12 s (13,500 k-points) on 16 vCPUs (AMD EPYC)."]}}